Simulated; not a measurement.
{"formula": "Hf(SeO4)2", "space_group": "P-3m1", "property": "one free layer's structure and bands, and the energy to peel it off the crystal", "method": {"name": "r²SCAN+rVV10, with HSE06 for the gap that is marked so", "program": "dft", "known_error": "In our tests its exfoliation energies lay within the wide scatter of measurements for three crystals and 35% under the one measurement for a fourth, the gaps of 11 monolayers were on average a fifth narrower than tunnelling spectra give on a substrate (which itself narrows them), and the ionisation energies of three dichalcogenides were within 0.15 eV of the usual values on a substrate, so that with the narrow gaps their affinities came out 0.4 to 0.6 eV too large, while wide-gap BN's ionisation energy was 1.5 eV too small. Those tests were all without HSE06."}, "notes": ["The layer's other figures leave out spin–orbit coupling.", "The shortest contact between the crystal's layers is O–O.", "The layer was relaxed with about 14 Å of vacuum between its images, keeping its symmetry, and wasn't tested for distortions or unstable vibrations. Its cell is converged to about 0.3% by its stress, with any steps made between relaxations in fixed cells.", "The space group and the ground state are the bulk crystal's, as are the sizes of the errors in the later notes, though their warnings about the method hold for the layer too.", "The remaining notes are on the crystal's structure and ground state.", "The gap in r²SCAN+rVV10 is typically 20 to 30% too narrow, by our tests."], "caution": "Some of these results are doubtful; see the notes after them.", "structure": {"free_layer": {"layer_group_in_its_standard_setting": "p-3m1", "cell": {"a": 5.508, "b": 5.508, "gamma": 120.0}, "columns": ["element", "x", "y", "height_Å"], "atoms": [["Hf", 0.0, 0.0, 0.0], ["Se", 0.3333, 0.6667, -1.855], ["Se", 0.6667, 0.3333, 1.855], ["O", 0.3333, 0.6667, -3.433], ["O", 0.1744, 0.3488, -1.188], ["O", 0.1744, 0.8256, -1.188], ["O", 0.6512, 0.8256, -1.188], ["O", 0.3488, 0.1744, 1.188], ["O", 0.8256, 0.1744, 1.188], ["O", 0.8256, 0.6512, 1.188], ["O", 0.6667, 0.3333, 3.433]], "relaxed_in": "r²SCAN+rVV10"}, "bulk_crystal": {"cell": {"a": 5.508, "c": 6.041}, "sites": [["Hf", "1a", 0, 0, 0], ["Se", "2d", "1/3", "2/3", 0.3022], ["O", "2d", "1/3", "2/3", 0.5655], ["O", "6i", 0.1741, 0.8259, 0.1965]], "relaxed_in": "r²SCAN+rVV10", "starting_structure": "a calculated one from the Alexandria database"}}, "values": {"exfoliation_energy_meV_per_Å2": 32.8, "exfoliation_energy_meV_per_atom": 78, "layer_band_gap_eV": 4.69, "layer_gap_is_direct": true, "layer_valence_top_at": "Γ", "layer_conduction_bottom_at": "Γ", "layer_band_gap_hse06_eV": 6.0, "layer_band_gap_with_spin_orbit_eV": 4.67, "layer_ionisation_energy_eV": 9.58, "layer_electron_affinity_eV": 4.89, "layer_magnetic_order": "none", "layer_thickness_between_outermost_nuclei_Å": 6.87, "layer_strain_when_freed_percent": 0.0, "layer_spacing_in_the_crystal_Å": 6.04, "shortest_contact_between_layers_Å": 3.11}, "ground_state": {"method": "r²SCAN+rVV10", "program": "dft", "energy_above_hull_meV_per_atom": 31, "magnetic_order": "none"}, "notes_on_the_results": {"notes": ["Where the edges lie is less sure than the gap, since other valleys may come close.", "In HSE06, by the DFT code, at the same positions and without spin–orbit coupling, the layer's gap is 6.00 eV, direct or nearly so. The crystal's gap in HSE06 is 5.90 eV.", "In the DFT code's r²SCAN+rVV10, the layer's gap is 4.67 eV with spin–orbit coupling and 4.69 eV without."]}, "run_times": {"this_property": ["r²SCAN+rVV10 single point, 8 runs (11 atoms): from 6 s (80 k-points) to 10 s (16 k-points, cell with vacuum) on 4 vCPUs (AMD EPYC), summing to 65 s.", "r²SCAN+rVV10 relaxation in a fixed cell, 2 runs (11 atoms, 16 k-points, cell with vacuum): 12 s (4 steps) and 13 s (5 steps) on 4 vCPUs (AMD EPYC).", "r²SCAN+rVV10 single point with band energies, 2 runs (11 atoms, 16 k-points, bands at 33 k-points, cell with vacuum): 8 to 9 s each on 16 vCPUs (AMD EPYC).", "r²SCAN+rVV10 single point with band energies, 2 runs (11 atoms, 16 k-points, bands at 8 k-points, cell with vacuum): 10 to 12 s each on 4 vCPUs (AMD EPYC).", "HSE06 single point with band energies, 2 runs (11 atoms): 17 s (36 k-points, bands at 4 k-points) and 26 s (16 k-points, bands at 3 k-points, cell with vacuum) on 16 vCPUs (AMD EPYC).", "r²SCAN+rVV10+SOC single point with band energies (11 atoms, 16 k-points, bands at 8 k-points, cell with vacuum): 9 s on 16 vCPUs (AMD EPYC).", "Together these used 26 vCPU-minutes."]}}